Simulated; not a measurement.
{"formula": "IrSb3", "space_group": "Im-3", "property": "spin–orbit splittings at the band edges", "method": {"name": "r²SCAN with spin–orbit coupling", "program": "dft", "known_error": "In our tests on 11 semiconductors with no atom heavier than tellurium, r²SCAN's split-off energies were typically 5% under the measured ones (in Carrier and Wei, arXiv:cond-mat/0403409), while its gaps are usually too narrow, and its spin splittings have had only one test against measurement (Sakano et al., arXiv:1205.3005)."}, "notes": ["The bands, and so the gap, were made self-consistent with spin–orbit coupling, with no atom moved.", "The crystal has an inversion, which with time reversal keeps every level twofold, so no band's spins are split."], "caution": "The crystal's structure or ground state is in some doubt; see the notes after the results.", "structure": {"cell": {"a": 9.327}, "sites": [["Ir", "8c", 0.25, 0.25, 0.25], ["Sb", "24g", 0, 0.1534, 0.3397]], "relaxed_in": "r²SCAN", "starting_structure": "a measured one from the Crystallography Open Database"}, "values": {"r²SCAN_gap_without_the_coupling_eV": 0.36, "r²SCAN_gap_with_the_coupling_eV": 0.37, "valence_top_at": "Γ", "conduction_bottom_at": "Γ", "valence_spin_splitting_meV": 0, "valence_spin_splitting_coefficient_α_eV_Å": 0, "conduction_split_off_energy_eV": 0.14, "conduction_spin_splitting_meV": 0, "conduction_spin_splitting_coefficient_α_eV_Å": 0}, "ground_state": {"method": "r²SCAN", "program": "dft", "energy_above_hull_meV_per_atom": 0, "magnetic_order": "none"}, "notes_on_the_results": {"notes": ["Without the coupling, the conduction edge at Γ is a threefold level. With it, the edge there is fourfold, counting spins, and a twofold level lies 141 meV higher, which is the split-off energy.", "Without the coupling, the valence edge isn't a threefold level that lies clear of the other bands, so it gets no split-off energy.", "The remaining notes are on the crystal's structure and ground state.", "In r²SCAN, a gap as narrow as this crystal's is often half the real one, or less."]}, "run_times": {"this_property": ["r²SCAN+SOC single point with band energies (16 atoms, 32 k-points, with a search for the band edges over many further k-points): 15 s on 16 vCPUs (AMD EPYC)."]}}